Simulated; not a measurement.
{"formula": "BaLaAuO3", "space_group": "Cmcm", "property": "Seebeck coefficient against doping and temperature", "of": {"carriers": "electrons"}, "method": {"name": "Boltzmann equation at a constant relaxation time, on r²SCAN's bands with spin–orbit coupling", "program": "The DFT code and BoltzTraP2 26.3.1", "known_error": "In our only tests with gaps over 1 eV in r²SCAN, on three oxides and TiCoSb, whose gaps reach 2.2 eV, it fell short of all 14 measured coefficients, typically by a third. Our checks add no k-points between the lines that a note describes, so a value can occasionally be off by several times what they show, above all where many bands cross near an edge, as in a supercell."}, "notes": ["Each mass is that of one parabolic band with as many electrons and the same conductivity or Seebeck coefficient.", "While one sign of carrier conducts, the coefficient depends on how the relaxation time changes with energy, and not on its length. The second set of values has scattering in proportion to the density of states, which in doped crystals missed measurements by more, nearly always falling short, and sometimes had the wrong sign.", "The highest power factor is sought among the dopings of 10¹⁷ to 10²¹ per cm³ that give the coefficient the carriers' own sign, and leave the Fermi level within 0.5 eV of the gap.", "Doping only moves the Fermi level in the static crystal's bands, which is crude at 10²¹ per cm³. Phonon drag and polarons are left out, and whether the crystal can be so doped or so heated isn't calculated.", "The remaining notes are on the crystal's structure and ground state.", "In our tests on compounds of Rh, Ir, Pd, Pt or Au with oxygen or a halogen, the gap in r²SCAN was typically 30 to 50% narrower than HSE06's, which may itself be too wide.", "With spin–orbit coupling a gap in r²SCAN is usually too narrow, so it needn't be nearer the real one than the gap without."], "caution": "Some of these results are doubtful; see the notes after them.", "structure": {"cell": {"a": 3.993, "b": 13.954, "c": 8.786}, "sites": [["Ba", "4c", 0, 0.3153, 0.25], ["La", "4a", 0, 0, 0], ["Au", "4c", 0, 0.6142, 0.25], ["O", "4c", 0, 0.929, 0.25], ["O", "8f", 0, 0.3895, 0.5227]], "relaxed_in": "r²SCAN", "starting_structure": "a calculated one from the Open Quantum Materials Database"}, "values": {"net_doping_per_cm3": [1e+18, 1e+19, 1e+20, 1e+21], "seebeck_coefficient_microvolt_per_K": {"300 K": [-593, -394, -197, -35], "600 K": [-651, -453, -255, -69], "900 K": [-685, -486, -288, -96]}, "seebeck_coefficient_with_scattering_by_density_of_states_microvolt_per_K": {"300 K": [-590, -392, -194, -33], "600 K": [-648, -449, -251, -64], "900 K": [-680, -481, -282, -88]}, "seebeck_coefficient_by_axis_microvolt_per_K": {"a": {"300 K": [-593, -394, -197, -36], "600 K": [-652, -453, -255, -70], "900 K": [-685, -487, -288, -96]}, "b": {"300 K": [-586, -388, -191, -28], "600 K": [-641, -443, -244, -52], "900 K": [-670, -471, -272, -71]}, "c": {"300 K": [-594, -395, -198, -28], "600 K": [-651, -452, -254, -64], "900 K": [-684, -485, -287, -96]}}, "conductivity_over_relaxation_time_1e18_per_ohm_m_s": {"300 K": [0.028, 0.28, 2.8, 26], "600 K": [0.027, 0.27, 2.7, 25], "900 K": [0.026, 0.26, 2.6, 24]}, "conductivity_over_relaxation_time_by_axis_1e18_per_ohm_m_s": {"a": {"300 K": [0.069, 0.69, 6.9, 63], "600 K": [0.067, 0.67, 6.7, 62], "900 K": [0.065, 0.65, 6.5, 60]}, "b": {"300 K": [0.0006, 0.006, 0.059, 0.46], "600 K": [0.00055, 0.0055, 0.054, 0.43], "900 K": [0.0005, 0.005, 0.049, 0.4]}, "c": {"300 K": [0.015, 0.15, 1.5, 14], "600 K": [0.015, 0.15, 1.4, 13], "900 K": [0.014, 0.14, 1.4, 13]}}, "fermi_level_above_the_conduction_band_bottom_eV": {"300 K": [-0.12, -0.06, 0.0, 0.19], "600 K": [-0.29, -0.17, -0.04, 0.19], "900 K": [-0.47, -0.29, -0.1, 0.18]}, "conductivity_mass_in_electron_masses": {"300 K": [1.0, 1.0, 1.0, 1.1], "600 K": [1.0, 1.0, 1.0, 1.1], "900 K": [1.1, 1.1, 1.1, 1.2]}, "seebeck_mass_in_electron_masses": {"300 K": [2.2, 2.1, 2.0, 1.2], "600 K": [1.7, 1.7, 1.6, 1.2], "900 K": [1.5, 1.5, 1.4, 1.1]}, "highest_power_factor_over_relaxation_time_1e10_W_per_m_K2_s": {"300 K": 11, "600 K": 21, "900 K": 30}, "doping_at_that_power_factor_per_cm3": {"300 K": 1e+20, "600 K": 3e+20, "900 K": 4e+20}, "seebeck_coefficient_at_that_power_factor_microvolt_per_K": {"300 K": -168, "600 K": -173, "900 K": -173}, "gap_of_these_bands_eV": 2.56}, "ground_state": {"method": "r²SCAN", "program": "dft", "energy_above_hull_meV_per_atom": 70, "magnetic_order": "none"}, "notes_on_the_results": {"notes": ["The bands have a gap of 2.56 eV, against a gap of 2.69 eV without spin–orbit coupling. r²SCAN puts empty f bands too low and filled ones too high, so these results would be unreliable if the narrow f bands of La lay near a band edge, which this calculation doesn't tell.", "Within 0.3 eV of their bottom, the conduction bands have minima at the zone-boundary point k = (0.5, 0.5, 0) (one valley). Here k is in the reciprocal axes of the conventional cell. Valleys with a barrier of under 15 meV between them count as one. Where two bands cross, the interpolation can make the crossing look like a valley.", "The sums count the calculated bands' states within 1.2 eV of the band edges, with BoltzTraP2's limit on the Fermi function's argument (fd._FD_XMAX) set to 60. For the second set, our script finds the mean squared velocity at each energy in bins of 0.005 meV, on up to eight randomly shifted k-meshes.", "BoltzTraP2 interpolated the bands from 740 k-points that symmetry leaves distinct, and misses further points near the edges by about 1 meV. The crystal's lattice planes lie up to 8.8 Å apart, so each k-point near a band edge was put on a line of 16 across the zone, at right angles to those planes. As a check, the sums were repeated with lines of half as many, and with a Fourier series that is smoother from one line to the next, each time with other random shifts. That changes the given tables of Seebeck coefficients and conductivities by 5% or less, with a coefficient's size taken as at least 86 μV/K and at most 500.", "The values without an axis are for grains of all orientations side by side. It can conduct under 5% as well along b as it does at best, so the coefficient there is of little use."]}, "run_times": {"this_property": ["r²SCAN+SOC single point with band energies, 3 runs (12 atoms, 40 k-points): from 21 s (bands at 45 k-points) to 80 s (bands at 184 k-points) on 16 vCPUs (Intel Xeon), summing to 2.9 min.", "r²SCAN+SOC single point with band energies, 2 runs (12 atoms, 40 k-points, bands at 215 k-points): 65 s to 6.8 min each on 16 vCPUs (Intel Xeon).", "BoltzTraP2, band interpolation and Boltzmann transport, 3 runs (12 atoms, 11 bands): from 12 s (740 irreducible k-points) to 13 s (500 irreducible k-points) on 4 vCPUs (AMD EPYC), summing to 38 s.", "BoltzTraP2, band interpolation and search for valleys (12 atoms, 11 bands, 316 irreducible k-points): 4 s on 4 vCPUs (AMD EPYC).", "Together these used 2.9 vCPU-hours."]}}